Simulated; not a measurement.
{"material": "A free film of polar orthorhombic (Pmn2₁) HfO2 with (010) faces, 6 layers of cations thick, at its crystal's own lattice, bare", "series": ["A free film of HfO2, about 1.5 nm thick, at its crystal's own lattice, bare. What changes is the phase and its face.", "A free film of HfO2 with faces that come from the fluorite cube's {100}, 6 layers of cations thick, at its crystal's own lattice, bare. What changes is the phase and its face.", "A free film of a compound in the phase polar orthorhombic (Pmn2₁) with (010) faces, 6 layers of cations thick, at its crystal's own lattice, bare. What changes is the compound.", "A free film of polar orthorhombic (Pmn2₁) HfO2 with (010) faces, at its crystal's own lattice, bare. What changes is the thickness.", "A free film of polar orthorhombic (Pmn2₁) HfO2 with (010) faces, 6 layers of cations thick, at its crystal's own lattice, with both faces ended alike. What changes is the ending."], "method": "Plane-wave PAW DFT in VASP 6.6.1, with static nuclei and a 600 eV cutoff, on a neutral periodic film of Hf12O24 with 14 Å of vacuum and a dipole correction. It was cut from the crystal's r²SCAN+rVV10 structure (indexed on a cell of 3.406, 5.131 and 3.787 Å at 90.0°, 90.0° and 90.0°), with a face of 5.093 × 5.093 Å at 96.1°. Energies are on a 2×2 k-mesh that is shifted off Γ. Levels are on a 2×2 one with Γ, which can miss a band's edge, and so are HSE06's energies, as differences from r²SCAN+rVV10's. One-shot HSE06 is HSE06's energy and levels on r²SCAN+rVV10's orbitals, without self-consistency. There is no vibrational energy, substrate or electrode. The learned potential PET-MAD, with an electrostatic term of ours, relaxed 376 arrangements of a face on 2 cuts of the crystal, with the inside held, and then 20 whole films. It also relaxed 4 starts made from the forms that like films take at another thickness or strain, in a smaller cell or in a like compound. With steps from PET-MAD, r²SCAN+rVV10 relaxed 1 structure. No larger cell was searched, and no other phase unless this film or a like one fell into it. Every atom was free, with no symmetry. The other functionals' values are single points on that structure and on its crystal's. By our own marks, a film keeps its phase if at most a twentieth of its middle layers' bonds break, as few are new, and as vectors they lie within 0.35 Å of the crystal's on average. A bond that moves by over 1.2 Å counts as broken.", "known_errors": ["r²SCAN+rVV10's bare surface energies, as means over Wulff shapes, against 17 measured on oxides, nearly all by calorimetry on powders: 28% off on average (our mark is 25%), and 7 are too large in size; the changes between them are 79% off (mark 50%), and 37 of 49 go the right way. This missed our marks. The measurements disagree too: monoclinic ZrO2 has 3.45 J/m² by its heat of solution (Radha et al., 2009), and 1.93 by that of adsorbing water (Drazin and Castro, 2015).", "r²SCAN+rVV10's shifts of the outer atoms, against 18 from diffraction on TiO2, Al2O3, MgO and ZnO: 64% off on average (our mark is 40%), and 12 are too large in size; 16 of 18 have the right sign. This missed our marks.", "The crystals' ionisation energies in HSE06, one-shot or self-consistent, against 9 from photoemission on oxides and GaN: 7% off on average (our mark is 10%), and 3 are too large in size; the changes between them are 71% off (mark 50%), and 24 of 27 go the right way. This missed our marks.", "A search with twice the effort, from another seed, found a lower form, by over 0.02 J/m², in 0 of 40 bare films that keep their phase. The largest gain was 0.00 J/m², or 0% of their mean surface energy.", "The records give the forms so found, but a film with no such start may have missed as much.", "In PBEsol, Quantum ESPRESSO's energies for each area differ from VASP's by 1.1% on average, in 82 of our bare films.", "On average over the 348 of our bare HfO2 films that had both, one-shot HSE06 differs from self-consistent HSE06 by 0.3% in the energy for each area, +0.05 eV (+0.6%) in the ionisation energy and +0.13 eV (+2.5%) in the gap.", "Another code, our DFT code, with its own PAW files, puts the polar, antipolar and tetragonal crystals' r²SCAN+rVV10 energies over the monoclinic's within 2.1 meV per cation of VASP's, and within 3.5%."], "thickness_at_the_crystal's_density_nm": 1.54, "r²SCAN+rVV10_phase": "Of the 40 bonds that its middle has as cut, it has broken 0, and it has made 0 new. As vectors they lie 0.03 Å from the crystal's. The coordination there is 6.6. So it keeps its phase.", "energies": {"about": "The film's energy over that of its crystal, for the area of its two faces, so it's their mean.", "surface_energy_J_per_m2": {"r²SCAN+rVV10": 1.313, "r²SCAN": 1.041, "PBEsol": 0.999, "LDA": 1.281, "one-shot HSE06": 0.876, "HSE06": 0.875, "spread_as_percent_of_the_main_value": 33}, "the_compound's_usual_phase": "monoclinic (P2₁/c)", "the_film's_energy_over_that_phase's_crystal_meV_per_cation": {"r²SCAN+rVV10": 462.3, "r²SCAN": 404.3, "PBEsol": 383.3, "LDA": 444.7, "one-shot HSE06": 371.2, "HSE06": 370.4}, "its_own_crystal's_part_of_that_meV_per_cation": {"r²SCAN+rVV10": 109.9, "r²SCAN": 125.0, "PBEsol": 115.1, "LDA": 101.0, "one-shot HSE06": 136.2, "HSE06": 135.6}}, "r²SCAN+rVV10_stress": {"about": "The film's stress beyond its crystal's, as the mean of its two faces. It's positive where a face would shrink, and x is along the cell's first axis.", "surface_stress_N_per_m": {"xx": 2.32, "yy": 2.86, "xy": 2.5}}, "r²SCAN+rVV10_polarisation": {"cations'_mean_shift_against_the_anions_along_x_y_and_the_normal_A": {"in_the_crystal": [0.233, -0.21, 0.0], "in_the_film's_middle": [0.222, -0.2, 0.0]}, "about_that_shift": "The film's is the crystal's, plus the mean change in each middle cation's offset from the centre of the 8 anions that are its nearest in the unstrained crystal.", "that_shift_in_the_middle_along_the_crystal's_as_percent_of_it": 95}, "levels_eV": {"the_top's_vacuum_over_the_bottom's": {"r²SCAN+rVV10": 0.0, "r²SCAN": 0.0, "PBEsol": 0.0, "LDA": 0.0, "HSE06": 0.0}, "about_the_edges": "Against the vacuum beside each face. The film's own edges are its last filled and first empty levels, wherever in the film they lie. The crystal's edges are those of the bulk, placed by the mean potential at the middle layers' cations, so they leave out surface states and confinement. The levels' k-mesh misses the film's lowest empty level, so its electron affinity and gap aren't given. The levels' k-mesh misses the crystal's lowest empty level, so its electron affinity and gap aren't given.", "the_film's_own_edges": {"r²SCAN+rVV10": {"top": {"ionisation_energy": 8.23}, "bottom": {"ionisation_energy": 8.23}}, "one-shot HSE06": {"top": {"ionisation_energy": 9.02}, "bottom": {"ionisation_energy": 9.02}}, "HSE06": {"top": {"ionisation_energy": 8.99}, "bottom": {"ionisation_energy": 8.99}}}, "the_crystal's_edges": {"r²SCAN+rVV10": {"top": {"ionisation_energy": 8.47}, "bottom": {"ionisation_energy": 8.47}}, "one-shot HSE06": {"top": {"ionisation_energy": 9.23}, "bottom": {"ionisation_energy": 9.23}}, "HSE06": {"top": {"ionisation_energy": 9.25}, "bottom": {"ionisation_energy": 9.25}}}}, "r²SCAN+rVV10_structure": {"about": "Coordinations are Hoppe's effective ones, with their weighted bond lengths. An anion's charge is Bader's, with its hydrogens'. A face's anions are those down to 1.2 Å under its outer layer of cations.", "space_group_within_0.05_A": "Pmn2_1", "its_cut_leaves_two_like_faces": true, "the_crystal": {"coordination": 6.7, "bond_A": 2.128, "bader_charge_e": 2.66, "anions": ["4 O on 3 cations at 2.09 Å, -1.31 e", "4 O on 4 cations at 2.19 Å, -1.34 e"]}, "layers_of_cations_from_the_top": {"coordination": [5.1, 6.2, 6.6, 6.6, 6.2, 5.1], "bond_A": [2.064, 2.112, 2.127, 2.127, 2.112, 2.064], "bader_charge_e": [2.6, 2.65, 2.66, 2.66, 2.65, 2.6]}, "spacings_between_them_A": [2.461, 2.704, 2.445, 2.704, 2.461], "their_changes_from_the_crystal's_percent": [1.1, 0.3, 0.4, 0.3, 1.1], "each_face's_anions_and_any_foreign_ones_inside": {"top": ["2 O on 2 cations at 1.98 Å, -1.25 e", "2 O on 4 cations at 2.21 Å, -1.35 e"], "bottom": ["2 O on 2 cations at 1.98 Å, -1.25 e", "2 O on 4 cations at 2.21 Å, -1.35 e"]}, "cell_A": [[5.093, 0.0, 0.0], [-0.539, 5.065, 0.0], [0.0, 0.0, 28.8]], "fractional_positions": {"O": "0.7520 0.2487 0.7572; 0.2520 0.7487 0.7572; 0.2513 0.2494 0.6927; 0.7513 0.7494 0.6927; 0.2478 0.7529 0.6665; 0.7478 0.2529 0.6665; 0.1799 0.3208 0.6023; 0.6799 0.8207 0.6023; 0.6773 0.3234 0.5765; 0.1773 0.8234 0.5765; 0.2519 0.2488 0.5102; 0.7519 0.7488 0.5102; 0.2519 0.7488 0.4898; 0.7519 0.2488 0.4898; 0.6773 0.8233 0.4235; 0.1773 0.3233 0.4235; 0.1799 0.8207 0.3977; 0.6799 0.3207 0.3977; 0.7477 0.7529 0.3335; 0.2477 0.2529 0.3335; 0.2513 0.7493 0.3073; 0.7513 0.2493 0.3073; 0.7519 0.7486 0.2428; 0.2520 0.2486 0.2428", "Hf": "0.5014 0.9994 0.7218; 0.0014 0.4994 0.7218; 0.5026 0.4981 0.6363; 0.0026 0.9981 0.6363; 0.5047 0.9960 0.5424; 0.0047 0.4960 0.5424; 0.0047 0.9960 0.4576; 0.5047 0.4960 0.4576; 0.5025 0.9981 0.3637; 0.0025 0.4981 0.3637; 0.5013 0.4993 0.2782; 0.0013 0.9993 0.2782"}}, "run_times": ["a crystal's r²SCAN+rVV10 relaxation in VASP, with steps from PET-MAD (12 atoms): 437 s on 8 vCPUs (AMD EPYC).", "a search of the faces with the learned potential PET-MAD, 3 runs (36 atoms): 180 to 260 s each on 16 vCPUs (AMD EPYC, Intel Xeon).", "a film's r²SCAN+rVV10 relaxation in VASP, with steps from PET-MAD (36 atoms): 932 s on 16 vCPUs (Intel Xeon).", "relaxations with the learned potential PET-MAD, 3 runs (36 atoms): 29 to 46 s each on 8 vCPUs (AMD EPYC, Intel Xeon).", "a film's single points in VASP, in r²SCAN+rVV10, r²SCAN, PBEsol and the LDA, with Bader's charges by critic2 (36 atoms): 575 s on 16 vCPUs (AMD EPYC).", "a film's one-shot HSE06 single point in VASP, after one in r²SCAN+rVV10 (36 atoms): 307 s on 16 vCPUs (AMD EPYC).", "a film's HSE06 single point in VASP, after one in r²SCAN+rVV10 (36 atoms): 1,891 s on 32 vCPUs (AMD EPYC).", "a crystal's single points in VASP, in r²SCAN+rVV10, r²SCAN, PBEsol and the LDA, with Bader's charges by critic2, 2 runs (12 atoms): 183 to 302 s each on 8 vCPUs (AMD EPYC).", "a crystal's one-shot HSE06 single point in VASP, after one in r²SCAN+rVV10, 3 runs (12 atoms): 73 to 155 s each on 8 vCPUs (AMD EPYC, Intel Xeon).", "a crystal's HSE06 single point in VASP, after one in r²SCAN+rVV10 (12 atoms): 476 s on 16 vCPUs (AMD EPYC).", "a crystal's HSE06 single point in VASP, after one in r²SCAN+rVV10, 2 runs (12 atoms): 583 to 634 s each on 32 vCPUs (AMD EPYC).", "a crystal's r²SCAN+rVV10 relaxation in VASP, with steps from PET-MAD (12 atoms): 473 s on 16 vCPUs (AMD EPYC).", "a crystal's single points in VASP, in r²SCAN+rVV10, r²SCAN, PBEsol and the LDA, with Bader's charges by critic2 (12 atoms): 176 s on 16 vCPUs (AMD EPYC)."]}